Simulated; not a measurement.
{"fragment": "CO2", "formula": "CO2", "covered_by": "O*, 20 in the cell, or 14.8 a nm²", "face": "Ru(10-15)", "about": "Part of a network of reactions for the thermal atomic layer deposition of Ru on itself. The slab was cut from the crystal at rev-vdW-DF2's lattice (a = 2.711, c = 4.276 Å), and is 7.2 Å thick, with its lowest 50% of atoms held. It has narrow (0001) terraces, between steps of both close-packed sorts. In rev-vdW-DF2's tests of this slab with Cl, CO and an adatom, a finer k-mesh than the energies' moved an energy of adsorption by up to 0.01 eV (0.6%), a wider cell (where the site was the same) by 0.01 eV (0.6%), and more held layers by 0.13 eV (7.0%), where the percentages are of those energies' mean size.", "method": "Plane-wave PAW DFT in our DFT code. rev-vdW-DF2 made the structures and vibrations, from starts that learned potentials proposed, and r²SCAN+rVV10, optB88-vdW and RPBE are single points on those structures. optB88-vdW is close kin to rev-vdW-DF2, so their agreement shows little. RPBE has no dispersion, so it binds large fragments too weakly, to the slab and to each other. A star marks what is adsorbed. Energies are electronic, with no zero-point energy unless they say so. PET-MAD ran with D3 dispersion. The slab is Ru80, with its lowest 40 atoms held, in a cell of 1.35 nm² by 22.5 Å, with a dipole correction. Its k-mesh is 2×2 shifted for structures and 3×3 for energies, which are extrapolated from a Gaussian smearing of 0.2 eV. Each energy had a search for lower electronic states. rev-vdW-DF2's also tested for a magnet, and the other methods have spin only where it found one. In a bond or a structure the slab's atoms are marked (s) and the layer's (l), and z is from the slab's highest atom under the layer alone. Atoms count as bonded within 1.22 times the sum of their covalent radii plus 0.1 Å, and hollows of different stacking aren't told apart. Wavenumbers are with the slab held still, so by the reduced mass the stretch of a bond to one of its atoms is too low, by up to about half where that atom is much the lighter. The layer is held still too, so the stretch of a heavy atom's bond to one of its light atoms can be several times too low. The layer's copies are spectators, and whatever the equation names is added to them. Every structure has that same count, which stay whole on the slab but are arranged anew, and its energy is taken against the layer alone, as its own search arranged it, which needn't be the lowest way. What is added can squeeze the spectators into the rest of a small cell, which can cost more than on a wide face at this coverage. Only a metal atom that is added, bare or in a complex, may bond to spectators, and not if one of its ligands is their like. Any other bond to one counts as another species, and so as another step. Whether such a layer would form, or last at a process's temperature, isn't tested here.", "the_layer_alone_in_rev-vdW-DF2": {"copies_by_their_bonds": {"O to 3 Ru": 14, "O to 2 Ru": 6}}, "known_errors": ["Against 9 binding energies of H, O and small molecules on Ru, Rh and Ir, derived from measurements, the mean absolute error was 0.33 eV (29% of the mean size) in rev-vdW-DF2, 0.49 (43%) in r²SCAN+rVV10, 0.33 (29%) in optB88-vdW and 0.29 (25%) in RPBE. In rev-vdW-DF2, all of them were too strong. RPBE's error is mostly that of NH₃ and two alkanes, which it binds too weakly or not at all. In rev-vdW-DF2, 7 differences between them of over 0.2 eV (0.61 on average) were 25% off, and 100% had the right sign. So rev-vdW-DF2 missed our pass mark (0.2 eV and 25%, with differences under 50% off and 85% right in sign). Trends between faces are barely tested. No measured case had a halogen, a precursor or a large ligand, or was on Mo or a compound.", "That check is of clean faces. Among spectators only two values were checked, water's binding among O on Ru and CO's barrier to burning among O on Rh (with 0.44 of a layer, against the measured 0.5), and the mean absolute error was 0.18 eV (20% of the mean size) in rev-vdW-DF2, 0.33 (37%) in r²SCAN+rVV10, 0.18 (21%) in optB88-vdW and 0.27 (30%) in RPBE. These are too few for a pass.", "A lower arrangement may exist. A fragment that is no step's reactant has seldom had such a start.", "Of 161 random states and tops on covered faces, a search twice as long from another seed found one lower by over 0.1 eV for 29 (18%), by 1.12 eV at most, and only a higher one for 25. It found one for 1 of the 2 that had none.", "In 14 random cases with no spin in the narrower cells, VASP's r²SCAN+rVV10 gave the saddles' heights over their two ends within 0.008 eV of this program's on average (1.0% of their mean size), and 0.04 eV at worst."], "search": "The learned potential PET-MAD relaxed 64 starts, and then 64 changes to the lowest. Some were set aside, as two spectators came within bonding distance (2 starts); one of the slab's atoms left its site (1 start). Another learned potential relaxed the lowest again. DFT relaxed 4 of the proposed structures.", "reaction": "CO2(g) → CO2*", "its_energy_eV": {"covered": {"rev-vdW-DF2": -0.23, "r²SCAN+rVV10": -0.45, "optB88-vdW": -0.31, "RPBE": 0.4, "range": "0.85 eV, 245% of their mean size (0.22 eV without RPBE)", "signs": "differ, but only by RPBE's"}, "clean": {"rev-vdW-DF2": -1.19, "r²SCAN+rVV10": -1.48, "optB88-vdW": -1.13, "RPBE": -0.19}}, "rise_from_the_clean_face_eV": {"rev-vdW-DF2": 0.96, "r²SCAN+rVV10": 1.03, "optB88-vdW": 0.83, "RPBE": 0.59, "range": "0.44 eV, 52% of their mean size (0.20 eV without RPBE)", "signs": "agree"}, "in_rev-vdW-DF2": {"bonded": "no bond to the slab", "bonded_on_the_clean_face": "O to 1 Ru; C to 1 Ru; O to 2 Ru", "bonds_to_the_slab_Å": "none, and the nearest contact is 2.54 Å", "own_bonds_Å": {"O1–C2": 1.18, "C2–O3": 1.16}, "bader_charge_e": 0.03, "bader_charges_e": {"O1": -1.11, "C2": 2.19, "O3": -1.05}, "work_function_eV": {"the_layer_alone": 6.89, "with_it": 6.52}, "wavenumbers_cm-1": "23 61 74 101 123 615 621 1312 2329", "to_the_nearest_spectators_Å": ["C2–O(l) 2.80", "O1–O(l) 2.91", "O1–O(l) 2.95"], "structure_Å": "O1 0.00 0.00 1.90; C2 -0.92 0.61 2.33; O3 -1.81 1.19 2.77; O(l) -1.41 1.22 -0.36; O(l) -1.10 -1.48 -0.36; O(l) 2.42 -1.14 0.66"}, "notes": ["CO2* is bound differently on the clean face (O to 1 Ru; C to 1 Ru; O to 2 Ru), so the two faces' values are of unlike states."], "run_times": ["a search for a fragment's layers with the learned potential PET-MAD (112 atoms): 3,385 s on 16 vCPUs (AMD EPYC).", "anneals by molecular dynamics, and relaxations with a learned potential, and not DFT (100 atoms): 160 s on one shared H100.", "relaxations with a learned potential, and not DFT, 2 runs (100 to 103 atoms): 2 to 3 s each on one shared H100.", "rev-vdW-DF2 relaxation of a slab in our DFT code, 9 runs (100 to 103 atoms): 105 to 691 s each on 16 vCPUs (AMD EPYC, Intel Xeon).", "rev-vdW-DF2 single point on a slab in our DFT code, with a search for lower electronic states, 3 runs (100 to 103 atoms): 35 to 724 s each on 16 vCPUs (AMD EPYC, Intel Xeon).", "a search for a fragment's poses with the learned potential PET-MAD (83 atoms): 687 s on 16 vCPUs (Intel Xeon).", "a search for a fragment's poses among spectators with the learned potential PET-MAD (103 atoms): 466 s on 16 vCPUs (AMD EPYC).", "r²SCAN+rVV10 single point on a slab in our DFT code, with a search for lower electronic states, 2 runs (100 to 103 atoms): 287 to 363 s each on 16 vCPUs (AMD EPYC).", "optB88-vdW single point on a slab in our DFT code, with a search for lower electronic states, 2 runs (100 to 103 atoms): 151 to 467 s each on 16 vCPUs (AMD EPYC, Intel Xeon).", "RPBE single point on a slab in our DFT code, with a search for lower electronic states, 2 runs (100 to 103 atoms): 96 to 101 s each on 16 vCPUs (AMD EPYC).", "rev-vdW-DF2 force constants of an adsorbate by finite differences in our DFT code (103 atoms): 844 s on 16 vCPUs (AMD EPYC)."]}